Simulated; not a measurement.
{"formula": "SnWO4", "space_group": "P2/c", "property": "refractive index and optical absorption", "method": {"name": "r²SCAN by independent particles, moved to HSE06's gap, without excitons, local fields, phonons or spin–orbit coupling", "program": "dft", "known_error": "In our tests on 54 crystals with direct gaps over 1.2 eV, it missed the refractive index measured below the gap by 3% on average, while Abbe numbers were about a quarter too high, and absorption near the edge was often only half the measured."}, "notes": ["Local fields would lower the index and the absorption most for light polarised perpendicular to its layers. In our tests on four layered semiconductors, that index less the one within the layers was 0.2 to 0.6 too high, so a large birefringence may be half the real one, and a small one many times too small or of the wrong sign. If p, d or f levels of W form a band edge, spin–orbit coupling mixes them, which can brighten a weak or forbidden transition, though not one that parity forbids, and can shrink the spread between polarisations.", "The onsets share the error of HSE06's gap. In our tests on 25 oxides of early transition metals to which it gave 2 to 4 eV, HSE06 missed the measured gap, mostly an edge of absorption, by 0.4 eV on average, and was usually too wide.", "Coordinates of k are in the reciprocal axes of the conventional cell.", "The remaining notes are on the crystal's structure and ground state.", "The gap in r²SCAN is typically 20 to 30% too narrow, by our tests."], "caution": "Some of these results are doubtful; see the notes after them.", "structure": {"cell": {"a": 4.994, "b": 7.529, "c": 5.012, "beta": 84.58}, "sites": [["Sn", "2e", 0, 0.2174, 0.25], ["W", "2f", 0.5, 0.6405, 0.25], ["O", "4g", 0.2674, 0.2129, 0.6279], ["O", "4g", 0.2877, 0.4169, 0.0812]], "relaxed_in": "r²SCAN", "starting_structure": "a calculated one from the Open Quantum Materials Database"}, "values": {"refractive_index_at_long_wavelengths": 2.22, "electronic_permittivity": 4.91, "refractive_index_at_589_nm": 2.32, "refractive_index_at_589_nm_by_polarisation": {"along b": 2.2, "at 23° from c": 2.29, "at 17° from a": 2.47}, "birefringence_at_long_wavelengths": 0.225, "birefringence_at_589_nm": 0.271, "abbe_number": 14, "onset_of_direct_absorption_at_1_per_μm_eV": 3.16, "onset_above_band_gap_eV": 0.07, "onset_of_direct_absorption_at_10_per_μm_eV": 3.76, "direct_absorption_at_589_nm_per_μm": 0, "efficiency_of_an_ideal_solar_cell_0.5_μm_thick_by_direct_absorption_percent": 2.9}, "ground_state": {"method": "r²SCAN", "program": "dft", "energy_above_hull_meV_per_atom": 47, "magnetic_order": "none"}, "notes_on_the_results": {"notes": ["Every transition is moved up by 0.69 eV, which makes the least direct gap 3.16 eV, as in HSE06. The band gap in HSE06 is 3.10 eV, and without phonons nothing is absorbed between the two.", "The transition across r²SCAN's least direct gap, at a point near k = (0.44, 0.5, 0.14), is weak: its Kane energy 2|p|²/m is 0.69 eV, as a mean over polarisations. The first transition at that point whose mean Kane energy is 1 eV or more lies 1.79 eV higher.", "Some polarisation reaches 1 per μm at 3.16 eV, and at 3.39 eV all of them do, a spread of 0.23 eV. The first polarisation lies at 23° from a and the last at 23° from c, 84° apart.", "Up to 10 eV, the mean ε₂, smoothed by 0.1 eV, has peaks of 4.5 at 4.5 eV and 7.9 at 6.4 eV.", "Sunlight (AM1.5G) offers 1.4 mA/cm² above the band gap of 3.10 eV, of which a film 500 nm thick on a mirror, with no reflection at its front, absorbs 1.1 by direct transitions. With only the radiative loss of a perfect absorber with that gap, a film's efficiency would be 2.9%.", "Spin–orbit coupling, which is left out, narrows the least direct gap by 0.06 eV, and may move the onsets by as much.", "The remaining notes are on the crystal's structure and ground state.", "The crystal's relaxation moved far from the starting structure.", "Another structure of this formula, a measured one (COD 9007595) in space group Pnna, lies 45 meV per atom below the crystal."]}, "run_times": {"this_property": ["HSE06 single point with band energies (12 atoms, 63 k-points, bands at 10 k-points): 20 s on 16 vCPUs (AMD EPYC).", "r²SCAN single point with independent-particle optics (12 atoms, 90 k-points, 45-point k-mesh for the optics, 102 bands, k·p interpolation between the k-points): 49 s on 4 vCPUs (AMD EPYC).", "r²SCAN single point with independent-particle optics (12 atoms, 90 k-points, 1 k-point for the optics, 29 empty bands): 13 s on 4 vCPUs (AMD EPYC).", "Together these used 9.5 vCPU-minutes."]}}